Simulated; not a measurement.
{"material": "amorphous SiO₂/largely crystalline HfO₂ with an oxide layer of 50% Nb and 50% Tm", "family": "dipole layers between amorphous silica and largely crystalline hafnia", "design": {"dopant": "Tm", "codopant": "Nb", "share": 50}, "added_cations_1e14_per_cm2": {"Nb": 3.63, "Tm": 3.63}, "method": "Learned potentials made this structure. NEP89 quenched the two films, and PET-MAD relaxed them, and then, with every mass set to 25 u, melted the middle of the stack at 5000 K, held it at 3200 K for 4.5 ps, cooled it to 1400 K in 9 ps and then to 100 K, and relaxed it. r²SCAN in our DFT code at 500 eV (PAW, Γ point, dipole correction) then relaxed it for up to 12 steps, towards 0.12 eV/Å. Atoms tagged 0 stayed where the potentials put them, and those tagged 2 moved as one body. The undoped stacks' and crystalline oxides' values were calculated beforehand in our DFT code, with the same PAW files. A threshold shift is the vacuum step of a blank, which is the same stack with a layer of HfO₂, less this stack's. The learned potential is poor for open 4f shells, so it melted Lu in place of Tm, and only the DFT relaxation tells the two apart. There Tm is trivalent, with its 4f electrons held in the core, so their levels are left out of the gap.", "check_against_measurements": "This method missed its check: for six elements, differences between mean shifts were 0.32 V off, where 0.25 was allowed and predicting no change gives 0.44. That supports a large change's direction, and not its size. The other quantities are unchecked. No measured shift was compared for Nb. No measured shift was compared for Tm.", "limits": "There is no silicon channel, gate metal or fixed charge, and the layer was put at the interface by hand. The potentials have no explicit long-range electrostatics. PET-MAD's energies favour large dipoles more than r²SCAN's do, so it probably exaggerates differences between layers. The slab's free faces can set its gap. The melt's height is fixed by an assumed volume for each oxide, which the added thickness mostly repeats.", "note": "This is one small glass. Its step scatters from glass to glass by 0.6 to 1.2 V, depending on the layer, so only the mean of many is a prediction. A state's shares are as our DFT code divides it among the atoms, and another division would give other shares.", "caution": "Some of these results are doubtful; see the notes after them.", "zero_of_the_shifts": "The blank only adds HfO₂ to HfO₂, which should shift nothing, yet its vacuum step lies 0.26 ± 0.05 V from that of the stack with no layer, for an unknown cause. So the zero of these shifts is unsure by about that much, and those from the blank were mostly more negative than the measured ones. This layer's mean shift is negative from the blank and positive from the stack with no layer, so the calculation doesn't show which way it moves a threshold.", "threshold_shift_of_all_cells_V": {"mean": -0.153, "standard_error": 0.073, "cells": 128, "mean_from_the_stack_with_no_layer": 0.112}, "r2SCAN": {"vacuum_step_hafnia_less_silica_eV": -1.242, "slab_gap_eV": 3.203, "highest_filled_state_shares": {"O": 0.96, "Si": 0.0, "Hf": 0.04, "Tm": 0.0, "Nb": 0.0}, "lowest_empty_state_shares": {"O": 0.32, "Si": 0.0, "Hf": 0.07, "Tm": 0.02, "Nb": 0.59}, "threshold_shift_V": -0.46, "largest_force_left_eV_per_angstrom": 0.111, "dopants": {"Nb": {"effective_coordination_number": 4.48, "oxygen_bond_angstrom": 1.907, "share_of_its_oxygens_on_Si": 0.11, "share_of_its_oxygens_on_Hf": 0.61}, "Tm": {"effective_coordination_number": 5.16, "oxygen_bond_angstrom": 2.225, "share_of_its_oxygens_on_Si": 0.24, "share_of_its_oxygens_on_Hf": 0.57}}, "Si_O_Si_bridges": 46, "oxygens_on_one_Si": 5, "O_O_bonds": 0}, "structure_from_the_learned_potentials": {"cell_angstrom": [10.5, 10.5, 29.0], "elements": "O O O O O Si Si Si Si O Si Si O O O O O O O O Si Si O O Si Si O O O O Si O O Si Si O O Si O O Si Si Si Si O Si O O O O O O Si Si O O O Si O O O O O Si O O O O O Si O O Hf O Hf Hf Hf Hf O O O O O O O O O O O Hf O O O O O O O O O O O O O O Hf Hf Hf O O O O O Hf Hf Hf O O O O O Hf Hf Hf Hf Hf Hf O Hf O Hf Hf O O O O O Hf Hf O O Hf O O O O Tm O O O Nb O O O O Tm O O Nb O Tm O Nb O Tm Nb O O O", "tags": "011010011110010011100101011000111100001111111011100001110000000000111001221111211121211221222121121212211212212121211212122122221122111121222112111111111111111111111111", "positions_angstrom": [[1.5, 6.109, 8.392], [10.071, 2.195, 11.637], [2.395, 3.953, 18.578], [9.453, 1.032, 5.066], [8.9, 7.707, 11.481], [4.208, 8.184, 6.071], [9.647, 2.476, 5.86], [8.609, 6.034, 11.096], [10.376, 8.459, 11.415], [3.859, 9.247, 10.354], [7.805, 3.978, 9.294], [3.072, 6.487, 8.259], [7.533, 4.379, 7.762], [9.668, 4.938, 11.802], [8.498, 3.562, 5.447], [2.8, 2.696, 7.385], [2.322, 1.609, 9.695], [1.337, 3.772, 10.793], [3.132, 7.668, 12.279], [9.347, 2.106, 7.424], [7.524, 4.675, 6.175], [10.238, 3.707, 10.935], [7.769, 8.031, 7.504], [3.819, 3.332, 11.248], [6.704, 9.218, 7.534], [0.146, 6.946, 8.799], [7.604, 6.137, 12.591], [3.265, 4.152, 5.3], [8.193, 6.123, 5.791], [9.105, 8.671, 5.264], [2.412, 2.562, 11.001], [6.195, 2.86, 12.224], [9.305, 0.598, 9.53], [6.586, 1.816, 11.064], [9.963, 10.041, 5.577], [0.976, 9.902, 5.058], [5.645, 8.907, 6.349], [2.952, 1.328, 8.249], [5.454, 0.706, 10.839], [2.042, 1.55, 12.215], [5.995, 6.469, 12.667], [3.989, 7.718, 10.95], [9.319, 0.834, 11.099], [4.78, 3.588, 12.541], [9.498, 6.176, 9.603], [2.338, 2.895, 5.828], [7.82, 0.927, 11.639], [3.602, 6.685, 9.767], [7.403, 5.17, 10.324], [3.351, 7.867, 7.424], [0.69, 3.065, 5.696], [9.98, 10.101, 7.199], [4.397, 5.188, 5.938], [4.935, 10.224, 9.668], [6.003, 9.217, 8.995], [5.081, 5.143, 12.888], [5.934, 4.643, 5.735], [2.359, 10.478, 5.673], [3.961, 5.355, 7.507], [3.424, 9.337, 5.251], [2.252, 0.192, 7.305], [2.692, 1.472, 5.078], [4.458, 0.77, 8.513], [8.807, 7.499, 6.397], [10.143, 7.243, 7.261], [4.354, 6.725, 5.324], [0.526, 8.152, 9.932], [9.359, 3.549, 9.594], [6.952, 2.634, 9.707], [9.003, 0.622, 7.981], [7.481, 0.161, 7.551], [10.155, 10.091, 11.689], [3.958, 4.963, 23.514], [5.108, 3.212, 23.938], [9.591, 8.53, 20.019], [0.854, 5.069, 19.6], [5.335, 8.932, 15.3], [9.342, 5.717, 16.995], [10.358, 3.222, 23.942], [5.26, 5.104, 17.923], [6.511, 6.477, 20.309], [7.324, 9.638, 15.008], [2.666, 3.22, 23.889], [9.665, 0.688, 19.665], [5.429, 4.964, 22.125], [7.542, 0.593, 17.668], [9.564, 6.552, 20.112], [5.428, 8.465, 22.122], [10.355, 10.221, 23.937], [4.954, 0.282, 18.678], [7.913, 10.22, 23.888], [7.955, 8.469, 21.931], [5.429, 1.467, 22.12], [9.548, 10.189, 16.125], [2.663, 10.217, 23.885], [6.404, 0.219, 20.173], [2.12, 8.894, 17.822], [2.707, 1.472, 21.93], [1.038, 1.142, 17.529], [2.706, 8.471, 21.925], [2.923, 5.001, 16.279], [5.105, 10.216, 23.935], [5.103, 6.714, 23.937], [3.577, 6.905, 18.458], [5.701, 7.052, 18.586], [1.294, 10.222, 22.412], [1.165, 1.207, 19.537], [7.956, 4.968, 21.933], [10.354, 6.718, 23.938], [6.232, 8.16, 16.971], [7.911, 6.722, 23.888], [3.678, 7.791, 15.365], [6.547, 3.216, 22.413], [7.852, 1.394, 19.612], [1.297, 3.222, 22.414], [1.064, 9.76, 20.291], [3.317, 2.43, 16.357], [7.958, 1.471, 21.932], [4.793, 0.002, 16.646], [7.915, 3.219, 23.889], [8.158, 9.011, 17.166], [3.956, 8.465, 23.511], [9.206, 8.469, 23.516], [8.014, 5.128, 19.828], [6.543, 6.716, 22.413], [9.209, 4.968, 23.517], [2.662, 6.721, 23.881], [3.961, 1.466, 23.513], [1.583, 6.882, 20.265], [2.498, 6.915, 16.771], [6.544, 10.217, 22.412], [0.178, 8.471, 22.126], [4.796, 8.806, 19.333], [7.251, 3.263, 20.089], [8.796, 7.335, 15.846], [1.128, 8.147, 15.652], [9.21, 1.471, 23.517], [2.807, 8.546, 19.711], [0.179, 1.474, 22.126], [2.707, 4.966, 21.928], [1.292, 6.72, 22.409], [6.115, 2.032, 15.308], [9.633, 4.363, 18.788], [0.177, 4.97, 22.124], [9.43, 1.408, 14.015], [8.013, 1.151, 15.515], [3.118, 0.322, 19.383], [4.249, 10.3, 14.152], [7.843, 8.629, 19.104], [4.042, 3.783, 17.709], [4.962, 2.344, 18.476], [0.43, 8.089, 12.884], [6.13, 7.52, 13.935], [5.531, 7.316, 11.374], [8.353, 7.901, 13.866], [0.797, 5.902, 17.607], [7.628, 5.971, 18.018], [4.412, 1.481, 15.119], [4.082, 2.801, 13.765], [2.292, 8.696, 13.835], [1.444, 0.124, 14.8], [0.794, 9.766, 16.675], [1.209, 2.987, 14.473], [1.237, 3.563, 16.49], [0.723, 1.496, 13.649], [0.966, 3.104, 20.325], [9.693, 4.122, 16.03], [10.097, 8.739, 18.028]]}, "structure_after_r2SCAN": {"cell_angstrom": [10.5, 10.5, 29.0], "elements": "O O O O O Si Si Si Si O Si Si O O O O O O O O Si Si O O Si Si O O O O Si O O Si Si O O Si O O Si Si Si Si O Si O O O O O O Si Si O O O Si O O O O O Si O O O O O Si O O Hf O Hf Hf Hf Hf O O O O O O O O O O O Hf O O O O O O O O O O O O O O Hf Hf Hf O O O O O Hf Hf Hf O O O O O Hf Hf Hf Hf Hf Hf O Hf O Hf Hf O O O O O Hf Hf O O Hf O O O O Tm O O O Nb O O O O Tm O O Nb O Tm O Nb O Tm Nb O O O", "tags": "011010011110010011100101011000111100001111111011100001110000000000111001221111211121211221222121121212211212212121211212122122221122111121222112111111111111111111111111", "positions_angstrom": [[1.5, 6.109, 8.392], [10.009, 2.143, 11.691], [2.354, 3.688, 18.543], [9.453, 1.032, 5.066], [8.856, 7.663, 11.444], [4.208, 8.184, 6.071], [9.647, 2.476, 5.86], [8.598, 5.99, 11.065], [10.332, 8.412, 11.407], [3.856, 9.194, 10.354], [7.784, 3.937, 9.286], [3.072, 6.487, 8.259], [7.533, 4.379, 7.762], [9.656, 4.906, 11.799], [8.498, 3.562, 5.447], [2.8, 2.696, 7.385], [2.294, 1.57, 9.683], [1.302, 3.686, 10.837], [3.065, 7.541, 12.219], [9.347, 2.106, 7.424], [7.524, 4.675, 6.175], [10.204, 3.643, 10.967], [7.769, 8.031, 7.504], [3.777, 3.239, 11.282], [6.704, 9.218, 7.534], [0.139, 6.925, 8.796], [7.594, 6.056, 12.56], [3.265, 4.152, 5.3], [8.193, 6.123, 5.791], [9.105, 8.671, 5.264], [2.373, 2.471, 11.021], [6.197, 2.817, 12.199], [9.317, 0.597, 9.527], [6.557, 1.772, 11.033], [9.963, 10.041, 5.577], [0.976, 9.902, 5.058], [5.645, 8.907, 6.349], [2.952, 1.328, 8.249], [5.402, 0.68, 10.84], [2.003, 1.405, 12.188], [5.981, 6.356, 12.66], [3.984, 7.662, 10.939], [9.287, 0.791, 11.1], [4.759, 3.476, 12.559], [9.503, 6.123, 9.585], [2.338, 2.895, 5.828], [7.773, 0.85, 11.589], [3.635, 6.636, 9.75], [7.384, 5.144, 10.295], [3.351, 7.867, 7.424], [0.69, 3.065, 5.696], [9.98, 10.101, 7.199], [4.397, 5.188, 5.938], [4.906, 10.195, 9.661], [5.997, 9.21, 8.991], [5.054, 5.04, 12.891], [5.934, 4.643, 5.735], [2.359, 10.478, 5.673], [3.961, 5.355, 7.507], [3.424, 9.337, 5.251], [2.252, 0.192, 7.305], [2.692, 1.472, 5.078], [4.458, 0.77, 8.513], [8.807, 7.499, 6.397], [10.143, 7.243, 7.261], [4.354, 6.725, 5.324], [0.499, 8.124, 9.933], [9.326, 3.49, 9.624], [6.915, 2.596, 9.676], [9.003, 0.622, 7.981], [7.481, 0.161, 7.551], [10.129, 10.043, 11.675], [3.95, 4.586, 23.476], [5.1, 2.835, 23.901], [9.619, 8.148, 19.987], [0.8, 4.722, 19.565], [5.321, 8.69, 15.336], [9.272, 5.389, 16.933], [10.35, 2.845, 23.905], [5.259, 4.781, 17.825], [6.467, 6.104, 20.269], [7.318, 9.419, 15.063], [2.658, 2.843, 23.852], [9.676, 0.343, 19.628], [5.421, 4.587, 22.087], [7.504, 0.299, 17.686], [9.531, 6.17, 20.082], [5.42, 8.088, 22.085], [10.347, 9.844, 23.9], [4.94, -0.038, 18.676], [7.905, 9.842, 23.85], [7.947, 8.092, 21.893], [5.421, 1.09, 22.082], [9.539, 9.929, 16.157], [2.656, 9.84, 23.848], [6.398, -0.138, 20.156], [2.098, 8.563, 17.798], [2.7, 1.095, 21.892], [1.068, 0.787, 17.538], [2.698, 8.094, 21.888], [2.893, 4.72, 16.235], [5.098, 9.839, 23.897], [5.095, 6.337, 23.9], [3.556, 6.576, 18.417], [5.69, 6.714, 18.544], [1.286, 9.845, 22.374], [1.176, 0.848, 19.542], [7.949, 4.591, 21.895], [10.346, 6.341, 23.901], [6.225, 7.882, 16.97], [7.904, 6.345, 23.851], [3.666, 7.548, 15.373], [6.539, 2.839, 22.375], [7.857, 1.04, 19.625], [1.289, 2.845, 22.377], [1.054, 9.388, 20.264], [3.292, 2.17, 16.327], [7.95, 1.094, 21.894], [4.752, -0.244, 16.644], [7.908, 2.842, 23.852], [8.15, 8.72, 17.169], [3.948, 8.088, 23.473], [9.198, 8.092, 23.478], [7.973, 4.764, 19.788], [6.535, 6.338, 22.376], [9.202, 4.591, 23.479], [2.654, 6.344, 23.844], [3.954, 1.088, 23.476], [1.533, 6.537, 20.212], [2.47, 6.613, 16.735], [6.537, 9.84, 22.375], [0.17, 8.094, 22.088], [4.791, 8.471, 19.284], [7.226, 2.895, 20.063], [8.766, 7.056, 15.821], [1.102, 7.864, 15.605], [9.202, 1.094, 23.48], [2.809, 8.199, 19.683], [0.172, 1.097, 22.089], [2.699, 4.589, 21.89], [1.284, 6.343, 22.372], [6.095, 1.758, 15.317], [9.596, 4.009, 18.737], [0.17, 4.593, 22.086], [9.412, 1.07, 14.0], [8.03, 0.945, 15.579], [3.112, -0.06, 19.399], [4.224, 10.047, 14.142], [7.861, 8.299, 19.096], [4.006, 3.481, 17.694], [4.862, 2.034, 18.507], [0.364, 8.028, 12.882], [6.122, 7.354, 13.955], [5.509, 7.257, 11.406], [8.366, 7.776, 13.872], [0.734, 5.56, 17.514], [7.598, 5.653, 17.989], [4.393, 1.237, 15.081], [4.116, 2.616, 13.768], [2.3, 8.498, 13.85], [1.435, -0.11, 14.805], [0.785, 9.458, 16.673], [1.146, 2.735, 14.453], [1.204, 3.327, 16.469], [0.695, 1.239, 13.62], [0.959, 2.754, 20.286], [9.584, 3.75, 16.017], [10.095, 8.389, 17.989]]}, "notes_on_the_results": {"known_limit": "Where our DFT code holds a lanthanide's 4f shell in the core, it uses pslibrary's PAW files with an added f projector. That projector was set by agreement with VASP, so a repeat in VASP isn't wholly independent. "}, "run_times": ["melt and quench of 2 cells with the learned potential PET-MAD, 64 runs (168 atoms): 2,195 to 6,364 s each on 4 vCPUs (AMD EPYC, Intel Xeon).", "r²SCAN relaxation in our DFT code, 128 runs (168 atoms): 156 to 834 s each on 16 vCPUs (AMD EPYC, Intel Xeon).", "HSE06 single point in our DFT code, 4 runs (168 atoms): 662 to 961 s each on 16 vCPUs (AMD EPYC)."]}